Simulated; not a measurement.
{"material": "amorphous SiO₂/largely crystalline HfO₂ with an oxide layer of 50% Ra and 50% Zr", "family": "dipole layers between amorphous silica and largely crystalline hafnia", "design": {"dopant": "Zr", "codopant": "Ra", "share": 50}, "added_cations_1e14_per_cm2": {"Ra": 3.63, "Zr": 3.63}, "method": "Learned potentials made this structure. NEP89 quenched the two films, and PET-MAD relaxed them, and then, with every mass set to 25 u, melted the middle of the stack at 5000 K, held it at 3200 K for 4.5 ps, cooled it to 1400 K in 9 ps and then to 100 K, and relaxed it. r²SCAN at 500 eV (PAW, Γ point, dipole correction) then relaxed it for up to 12 steps, towards 0.12 eV/Å. Atoms tagged 0 stayed where the potentials put them, and those tagged 2 moved as one body. The undoped stacks' and crystalline oxides' values were calculated beforehand in the DFT code, with the same PAW files. A threshold shift is the vacuum step of a blank, which is the same stack with a layer of HfO₂, less this stack's.", "check_against_measurements": "This method missed its check: for six elements, differences between mean shifts were 0.32 V off, where 0.25 was allowed and predicting no change gives 0.44. That supports a large change's direction, and not its size. The other quantities are unchecked. No measured shift was compared for Ra. No measured shift was compared for Zr.", "limits": "There is no silicon channel, gate metal or fixed charge, and the layer was put at the interface by hand. The potentials have no explicit long-range electrostatics. PET-MAD's energies favour large dipoles more than r²SCAN's do, so it probably exaggerates differences between layers. The slab's free faces can set its gap. The melt's height is fixed by an assumed volume for each oxide, which the added thickness mostly repeats.", "note": "This is one small glass. Its step scatters from glass to glass by 0.6 to 1.2 V, depending on the layer, so only the mean of many is a prediction. A state's shares are as the DFT code divides it among the atoms, and another division would give other shares.", "zero_of_the_shifts": "The blank only adds HfO₂ to HfO₂, which should shift nothing, yet its vacuum step lies 0.26 ± 0.05 V from that of the stack with no layer, for an unknown cause. So the zero of these shifts is unsure by about that much, and those from the blank were mostly more negative than the measured ones.", "threshold_shift_of_all_cells_V": {"mean": -0.737, "standard_error": 0.071, "cells": 128, "mean_from_the_stack_with_no_layer": -0.472}, "r2SCAN": {"vacuum_step_hafnia_less_silica_eV": -0.316, "slab_gap_eV": 3.861, "highest_filled_state_shares": {"Si": 0.01, "O": 0.95, "Hf": 0.02, "Zr": 0.02, "Ra": 0.01}, "lowest_empty_state_shares": {"Si": 0.37, "O": 0.62, "Hf": 0.0, "Zr": 0.0, "Ra": 0.01}, "threshold_shift_V": -1.706, "largest_force_left_eV_per_angstrom": 0.094, "dopants": {"Ra": {"effective_coordination_number": 6.59, "oxygen_bond_angstrom": 2.831, "share_of_its_oxygens_on_Si": 0.5, "share_of_its_oxygens_on_Hf": 0.5}, "Zr": {"effective_coordination_number": 4.81, "oxygen_bond_angstrom": 2.043, "share_of_its_oxygens_on_Si": 0.24, "share_of_its_oxygens_on_Hf": 0.59}}, "Si_O_Si_bridges": 42, "oxygens_on_one_Si": 11, "O_O_bonds": 0}, "structure_from_the_learned_potentials": {"cell_angstrom": [10.5, 10.5, 30.0], "elements": "Si O Si O Si O Si Si O O O Si O Si O O O Si O O O O Si O Si O O O O Si O O O O O O Si Si Si Si Si O O O O O Si O O O O O O O O O Si O O O Si Si O O O Si O Si O O Si Si O O Hf Hf O O Hf O Hf O O O O Hf Hf O Hf O Hf O O Hf O O O O O Hf O Hf O O O O Hf O O O O Hf O O Hf O O Hf Hf O O Hf O Hf Hf O Hf O O O Hf O O O Hf O O O O O O Hf Hf O Zr Zr O O O Ra Ra O Ra O O O Zr O O Ra O O Zr O", "tags": "01010000111111011111110110011001001011101000011110000010000101001101001012122112212112211222111221112121111122121111221112221212122122122212122211111111111111111111", "positions_angstrom": [[3.743, 9.258, 7.396], [1.036, 4.774, 17.414], [0.996, 9.025, 6.554], [3.49, 1.784, 10.979], [5.669, 6.847, 7.562], [3.729, 0.395, 7.609], [1.188, 6.043, 6.235], [9.689, 3.949, 6.003], [8.477, 7.969, 16.691], [3.377, 7.761, 11.48], [4.813, 2.346, 15.22], [8.758, 0.999, 9.439], [2.51, 6.29, 9.622], [1.983, 4.95, 10.341], [6.398, 7.084, 8.987], [5.243, 0.125, 10.217], [4.653, 1.712, 18.81], [6.17, 7.346, 12.957], [0.302, 4.972, 10.17], [9.45, 10.093, 9.972], [7.667, 2.725, 13.047], [2.214, 3.482, 9.678], [3.985, 4.706, 6.356], [4.965, 10.352, 12.861], [1.922, 2.085, 10.574], [5.349, 4.508, 5.43], [6.988, 3.467, 7.264], [8.678, 2.124, 10.619], [1.407, 0.722, 9.793], [10.188, 5.199, 8.669], [9.614, 4.097, 7.631], [6.589, 0.352, 14.966], [8.946, 6.193, 8.954], [3.477, 3.138, 6.595], [2.537, 5.18, 11.868], [4.702, 2.614, 8.676], [2.079, 4.93, 18.586], [5.912, 9.996, 11.575], [4.876, 1.764, 10.129], [4.295, 1.884, 7.292], [7.399, 1.982, 11.66], [2.595, 9.152, 6.246], [4.532, 5.652, 7.606], [8.241, 4.316, 5.298], [0.747, 9.041, 8.165], [6.024, 2.531, 10.98], [3.336, 6.521, 12.582], [7.283, 0.353, 11.784], [4.964, 6.27, 12.764], [8.18, 1.117, 6.26], [0.695, 7.567, 5.888], [9.844, 1.242, 8.269], [0.072, 10.287, 6.066], [0.232, 5.026, 5.417], [1.207, 8.653, 10.522], [2.716, 5.594, 5.831], [6.854, 4.629, 6.113], [5.634, 1.477, 6.479], [7.288, 1.22, 8.671], [7.521, 6.702, 13.575], [9.772, 1.103, 6.618], [5.444, 9.909, 14.383], [5.046, 8.304, 7.059], [3.22, 8.6, 8.789], [7.462, 5.684, 11.146], [7.575, 6.311, 9.764], [6.85, 6.189, 6.622], [2.578, 7.856, 10.077], [0.929, 5.877, 7.846], [10.278, 2.436, 5.819], [0.553, 9.826, 9.593], [7.044, 1.832, 7.174], [8.695, 2.31, 15.855], [3.022, 3.049, 22.689], [8.357, 1.557, 17.737], [1.773, 6.541, 24.276], [5.876, 4.796, 24.699], [0.351, 9.886, 19.432], [5.422, 0.03, 19.772], [0.626, 4.792, 24.702], [1.773, 3.043, 24.275], [6.537, 2.026, 17.077], [8.271, 3.043, 22.69], [4.462, 1.175, 21.16], [6.937, 9.114, 20.17], [9.685, 8.291, 23.171], [7.023, 3.044, 24.276], [8.274, 6.831, 19.299], [3.379, 2.718, 20.443], [0.629, 8.292, 24.696], [4.435, 8.295, 23.171], [5.55, 10.045, 22.886], [6.825, 4.411, 20.586], [1.607, 0.782, 18.164], [0.329, 7.13, 18.382], [0.628, 1.294, 24.698], [8.27, 6.546, 22.689], [7.276, 1.232, 19.808], [3.226, 9.921, 19.033], [4.76, 1.009, 16.797], [3.069, 4.797, 24.648], [7.139, 6.314, 20.809], [0.299, 6.54, 22.886], [8.593, 3.334, 18.586], [9.536, 8.282, 21.105], [4.091, 4.722, 21.03], [8.768, 10.105, 20.435], [8.557, 9.999, 18.298], [0.301, 3.044, 22.885], [3.02, 10.043, 22.688], [10.487, 1.799, 17.623], [9.686, 4.792, 23.172], [2.929, 3.563, 18.689], [0.753, 3.33, 14.721], [2.247, 9.69, 20.701], [1.677, 7.768, 20.652], [8.32, 1.297, 24.647], [1.772, 10.042, 24.273], [7.002, 8.184, 18.168], [9.499, 1.389, 21.065], [1.917, 1.377, 20.21], [9.686, 1.294, 23.172], [5.878, 1.294, 24.701], [7.022, 6.544, 24.274], [8.372, 3.117, 20.542], [3.07, 8.294, 24.646], [3.477, 6.614, 20.47], [3.07, 1.295, 24.641], [5.545, 6.786, 19.745], [8.317, 4.795, 24.644], [4.435, 4.795, 23.172], [9.447, 4.898, 21.014], [8.321, 8.294, 24.648], [8.27, 10.045, 22.69], [10.448, 6.622, 20.232], [5.549, 3.044, 22.887], [3.02, 6.544, 22.689], [5.878, 8.296, 24.698], [1.54, 5.266, 20.1], [0.297, 10.043, 22.886], [5.707, 9.798, 17.85], [4.438, 1.294, 23.17], [7.024, 10.044, 24.277], [5.549, 6.546, 22.884], [10.301, 3.634, 16.32], [6.817, 2.57, 14.985], [1.161, 9.674, 16.809], [9.316, 5.259, 15.575], [5.75, 8.306, 14.258], [3.186, 7.742, 16.229], [2.537, 1.658, 13.989], [2.592, 6.816, 13.931], [5.596, 4.434, 18.042], [6.147, 6.859, 16.951], [3.205, 6.135, 18.451], [6.296, 8.406, 11.678], [7.644, 6.306, 15.55], [1.056, 2.45, 11.841], [4.105, 8.516, 21.068], [9.844, 4.494, 12.822], [2.815, 1.436, 16.786], [6.708, 4.511, 15.525], [10.169, 8.787, 17.659], [4.161, 10.042, 15.37]]}, "structure_after_r2SCAN": {"cell_angstrom": [10.5, 10.5, 30.0], "elements": "Si O Si O Si O Si Si O O O Si O Si O O O Si O O O O Si O Si O O O O Si O O O O O O Si Si Si Si Si O O O O O Si O O O O O O O O O Si O O O Si Si O O O Si O Si O O Si Si O O Hf Hf O O Hf O Hf O O O O Hf Hf O Hf O Hf O O Hf O O O O O Hf O Hf O O O O Hf O O O O Hf O O Hf O O Hf Hf O O Hf O Hf Hf O Hf O O O Hf O O O Hf O O O O O O Hf Hf O Zr Zr O O O Ra Ra O Ra O O O Zr O O Ra O O Zr O", "tags": "01010000111111011111110110011001001011101000011110000010000101001101001012122112212112211222111221112121111122121111221112221212122122122212122211111111111111111111", "positions_angstrom": [[3.743, 9.258, 7.396], [0.9, 4.711, 17.404], [0.996, 9.025, 6.554], [3.473, 1.786, 10.967], [5.669, 6.847, 7.562], [3.729, 0.395, 7.609], [1.188, 6.043, 6.235], [9.689, 3.949, 6.003], [8.284, 7.872, 16.768], [3.368, 7.756, 11.474], [4.669, 2.26, 15.273], [8.754, 1.008, 9.454], [2.483, 6.293, 9.614], [1.967, 4.945, 10.346], [6.398, 7.084, 8.987], [5.215, 0.109, 10.202], [4.447, 1.637, 18.893], [6.115, 7.323, 12.962], [0.29, 4.971, 10.166], [9.457, 10.1, 9.969], [7.579, 2.67, 13.089], [2.203, 3.488, 9.656], [3.985, 4.706, 6.356], [4.895, 10.318, 12.837], [1.912, 2.093, 10.558], [5.349, 4.508, 5.43], [6.988, 3.467, 7.264], [8.651, 2.111, 10.649], [1.422, 0.724, 9.75], [10.188, 5.199, 8.669], [9.614, 4.097, 7.631], [6.528, 0.303, 14.911], [8.946, 6.193, 8.954], [3.477, 3.138, 6.595], [2.522, 5.182, 11.857], [4.702, 2.614, 8.676], [1.866, 4.846, 18.644], [5.866, 9.968, 11.574], [4.859, 1.75, 10.134], [4.295, 1.884, 7.292], [7.365, 1.948, 11.69], [2.595, 9.152, 6.246], [4.532, 5.652, 7.606], [8.241, 4.316, 5.298], [0.747, 9.041, 8.165], [6.013, 2.509, 10.97], [3.32, 6.507, 12.581], [7.246, 0.317, 11.765], [4.942, 6.226, 12.717], [8.18, 1.117, 6.26], [0.695, 7.567, 5.888], [9.844, 1.242, 8.269], [0.072, 10.287, 6.066], [0.232, 5.026, 5.417], [1.202, 8.657, 10.517], [2.716, 5.594, 5.831], [6.854, 4.629, 6.113], [5.634, 1.477, 6.479], [7.288, 1.22, 8.671], [7.459, 6.667, 13.575], [9.772, 1.103, 6.618], [5.35, 9.876, 14.375], [5.046, 8.304, 7.059], [3.22, 8.6, 8.789], [7.46, 5.571, 11.098], [7.565, 6.277, 9.757], [6.85, 6.189, 6.622], [2.573, 7.852, 10.08], [0.929, 5.877, 7.846], [10.278, 2.436, 5.819], [0.56, 9.838, 9.592], [7.044, 1.832, 7.174], [8.504, 2.258, 15.934], [2.75, 2.941, 22.776], [8.168, 1.478, 17.804], [1.502, 6.433, 24.363], [5.605, 4.687, 24.786], [0.152, 9.779, 19.512], [5.172, -0.082, 19.828], [0.355, 4.684, 24.789], [1.502, 2.935, 24.363], [6.357, 1.943, 17.125], [8.0, 2.934, 22.777], [4.221, 1.04, 21.243], [6.697, 9.04, 20.225], [9.414, 8.183, 23.258], [6.752, 2.935, 24.363], [8.021, 6.737, 19.373], [3.182, 2.612, 20.48], [0.358, 8.184, 24.783], [4.164, 8.187, 23.258], [5.279, 9.937, 22.973], [6.574, 4.283, 20.646], [1.408, 0.679, 18.201], [0.079, 7.015, 18.479], [0.357, 1.185, 24.786], [7.999, 6.438, 22.776], [7.072, 1.144, 19.886], [3.025, 9.816, 19.108], [4.575, 0.939, 16.847], [2.798, 4.688, 24.735], [6.909, 6.181, 20.883], [0.028, 6.432, 22.973], [8.41, 3.233, 18.683], [9.285, 8.182, 21.188], [3.84, 4.616, 21.115], [8.535, 10.007, 20.507], [8.361, 9.909, 18.37], [0.03, 2.935, 22.972], [2.748, 9.934, 22.775], [10.295, 1.7, 17.662], [9.415, 4.683, 23.26], [2.714, 3.474, 18.745], [0.561, 3.237, 14.763], [2.021, 9.593, 20.765], [1.451, 7.662, 20.738], [8.049, 1.189, 24.734], [1.501, 9.934, 24.36], [6.8, 8.091, 18.215], [9.262, 1.276, 21.164], [1.718, 1.28, 20.25], [9.415, 1.186, 23.259], [5.606, 1.185, 24.788], [6.75, 6.436, 24.362], [8.107, 2.995, 20.618], [2.799, 8.185, 24.733], [3.265, 6.511, 20.544], [2.798, 1.187, 24.728], [5.315, 6.676, 19.855], [8.046, 4.686, 24.731], [4.164, 4.686, 23.259], [9.176, 4.801, 21.11], [8.05, 8.186, 24.735], [7.998, 9.937, 22.777], [10.225, 6.518, 20.325], [5.278, 2.936, 22.974], [2.749, 6.436, 22.776], [5.607, 8.188, 24.786], [1.276, 5.144, 20.144], [0.026, 9.934, 22.973], [5.491, 9.71, 17.896], [4.166, 1.185, 23.257], [6.752, 9.936, 24.364], [5.278, 6.437, 22.972], [10.132, 3.561, 16.35], [6.662, 2.513, 15.032], [0.976, 9.558, 16.896], [9.134, 5.196, 15.608], [5.651, 8.27, 14.242], [3.112, 7.671, 16.301], [2.365, 1.537, 14.037], [2.589, 6.836, 13.922], [5.366, 4.352, 18.088], [5.945, 6.803, 16.983], [2.988, 6.054, 18.541], [6.268, 8.381, 11.675], [7.472, 6.243, 15.573], [1.021, 2.441, 11.8], [3.869, 8.424, 21.153], [9.731, 4.487, 12.828], [2.626, 1.319, 16.83], [6.524, 4.464, 15.546], [9.979, 8.683, 17.742], [4.069, 10.009, 15.355]]}, "run_times": ["melt and quench of 2 cells with the learned potential PET-MAD, 64 runs (164 atoms): 1,951 to 5,797 s each on 4 vCPUs (AMD EPYC, Intel Xeon).", "r²SCAN relaxation, 128 runs (164 atoms): 260 to 1,866 s each on 16 vCPUs (AMD EPYC, Intel Xeon).", "HSE06 single point, 4 runs (164 atoms): 632 to 1,075 s each on 16 vCPUs (AMD EPYC, Intel Xeon)."]}